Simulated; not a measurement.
{"formula": "Y4Al2O9", "space_group": "P2_1/c", "property": "band gap under pressure", "method": {"name": "r²SCAN, from cells of slightly less and more volume with the shape and atoms relaxed, at 0 K", "program": "dft", "known_error": "In our tests of r²SCAN on nine mostly stiff crystals without moments, the gap's dE/d ln V was on average 1.0 eV from the measured one and its dE/dP 7 meV per GPa, though a soft crystal's error per GPa can be many times that."}, "notes": ["The remaining notes are on the crystal's structure and ground state.", "The gap in r²SCAN is typically 20 to 30% too narrow, by our tests."], "values": {"gap_slope_with_pressure_meV_per_GPa": 51.6, "gap_slope_with_log_volume_eV": -6.68, "least_direct_gap_slope_with_log_volume_eV": -6.05, "hydrostatic_bulk_modulus_GPa": 129}, "structure": {"cell": {"a": 7.347, "b": 10.415, "c": 11.135, "beta": 108.35}, "sites": [["Y", "4e", 0.0852, 0.117, 0.4117], ["Y", "4e", 0.2321, 0.6118, 0.7131], ["Y", "4e", 0.2764, 0.0941, 0.8051], ["Y", "4e", 0.4092, 0.6326, 0.0587], ["Al", "4e", 0.0883, 0.6801, 0.3842], ["Al", "4e", 0.4551, 0.1748, 0.1243], ["O", "4e", 0.0258, 0.5244, 0.3293], ["O", "4e", 0.0332, 0.2286, 0.7477], ["O", "4e", 0.1134, 0.7366, 0.5366], ["O", "4e", 0.1891, 0.0033, 0.6064], ["O", "4e", 0.3185, 0.7228, 0.3824], ["O", "4e", 0.3218, 0.2366, 0.9779], ["O", "4e", 0.3334, 0.0002, 0.3911], ["O", "4e", 0.4329, 0.0104, 0.1414], ["O", "4e", 0.4759, 0.2418, 0.7659]], "relaxed_in": "r²SCAN", "starting_structure": "a calculated one from the Materials Project"}, "ground_state": {"method": "r²SCAN", "program": "dft", "energy_above_hull_meV_per_atom": 22, "band_gap_eV": 5.15, "magnetic_order": "none"}, "notes_on_the_results": {"notes": ["With 2% less and more volume (steps of 0.02 in ln V), and the shape and atoms relaxed, the pressure changes by +2.64 and −2.54 GPa, which is a bulk modulus of 129 GPa. Each 1% of volume changes a by 0.34%, b by 0.32% and c by 0.35%, and the angles too.", "The r²SCAN gap changes by +136 meV when squeezed and by −131 meV when stretched, so dE/d ln V is −6.68 eV and dE/dP is 51.6 meV per GPa.", "The least direct gap changes by +123 meV when squeezed and by −119 meV when stretched, so its dE/d ln V is −6.05 eV and its dE/dP is 46.8 meV per GPa."]}, "run_times": {"this_property": ["r²SCAN relaxation in a fixed cell, 7 runs (60 atoms, 48 k-points): from 46 s (3 steps) to 95 s (5 steps) on 16 vCPUs (AMD EPYC), summing to 8.5 min.", "r²SCAN single point with band energies, 3 runs (60 atoms, bands at 24 k-points): from 16 s (16 k-points) to 28 s (12 k-points) on 16 vCPUs (AMD EPYC), summing to 64 s.", "Together these used 2.5 vCPU-hours."]}}